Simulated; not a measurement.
{"formula": "Cs3As2F9", "space_group": "P-3m1", "property": "orbital make-up of the electronic states", "method": {"name": "r²SCAN, with Löwdin's projections of the states", "program": "our DFT code", "known_error": "In our tests on 61 crystals, our DFT code and VASP agreed within 0.05 eV on a centre and 1 point on a share nine times in ten, but another choice of orbitals often changes a share by 10 to 60% of itself, and typically moves a centre by 0.1 eV, or by 0.3 for an early metal's d and 0.7 for a metal's p."}, "notes": ["Our DFT code projects the states on free atoms' orbitals, made orthogonal by Löwdin's method, and our own script averages over energy, so counts and shares are approximate.", "A shell's centre is the mean energy of the middle 80% of its filled states, over all its element's atoms, and its marks are the means around their 10% and 90% points. Its count includes its share of the bonds, so a formally empty shell has one too.", "What a shell has below the lowest energy that is counted, as in the 2s bands of N, O and F, is left out, so its count can be short.", "Energies are from the valence-band top, and states are counted down to −12 eV, or −17 for Cs 5p and As 4s. A shell may have gaps between its marks, so its centre is a mean and needn't be a level. Weight in a distant band can pull a mark far out, and the centre too.", "The shares of the highest filled and the lowest empty state are means over any states that are degenerate with them. Those within 0.3 eV can differ, since a flatter band nearby can outweigh that state.", "The rest of the states lies in shells that aren't named, such as most elements' outer s, or in no orbital, as between the atoms. Most metals' empty p shells aren't projected on, so their neighbours' counts and shares take in part of that weight.", "The empty d shell of Cs isn't projected on, so the other atoms' shares take in part of that weight.", "These states are calculated without spin–orbit coupling, which would split Cs 5p.", "The remaining notes are on the crystal's structure and ground state.", "The gap of a halide in r²SCAN is typically 25 to 35% too narrow, by our tests."], "values": {"filled_shells": {"Cs 5p": {"electrons_per_atom": 6.0, "centre_eV": -7.72, "lower_mark_eV": -7.9, "upper_mark_eV": -6.8}, "As 4s": {"electrons_per_atom": 1.7, "centre_eV": -7.88, "lower_mark_eV": -11.3, "upper_mark_eV": -0.7}, "As 4p": {"electrons_per_atom": 1.3, "centre_eV": -6.14, "lower_mark_eV": -7.3, "upper_mark_eV": -2.5}, "F 2p": {"electrons_per_atom": 5.6, "centre_eV": -4.64, "lower_mark_eV": -7.1, "upper_mark_eV": -3.1}}, "shares_within_0.3_eV_of_the_valence_band_top_percent": {"F 2p": 62, "As 4s": 32, "As 4p": 3, "the rest": 3}, "shares_within_0.3_eV_of_the_conduction_band_bottom_percent": {"As 4p": 69, "F 2p": 14, "the rest": 17}, "shares_of_the_highest_filled_state_percent": {"F 2p": 63, "As 4s": 33, "As 4p": 2, "the rest": 1}, "shares_of_the_lowest_empty_state_percent": {"As 4p": 72, "F 2p": 13, "the rest": 14}}, "structure": {"cell": {"a": 6.69, "c": 7.683}, "sites": [["Cs", "1a", 0, 0, 0], ["Cs", "2d", "1/3", "2/3", 0.3247], ["As", "2d", "1/3", "2/3", 0.8372], ["F", "3e", 0.5, 0, 0], ["F", "6i", 0.2045, 0.7955, 0.6949]], "relaxed_in": "r²SCAN", "starting_structure": "a calculated one from the Alexandria database"}, "ground_state": {"method": "r²SCAN", "program": "our DFT code", "energy_above_hull_meV_per_atom": 38, "magnetic_order": "none"}, "notes_on_the_results": {"notes": ["The highest energy at which Cs 5p holds most of the states is −7.41 eV, and the next band begins 0.45 eV above that."]}, "run_times": {"this_property": ["Our DFT code, r²SCAN single point with density of states (14 atoms, 100 k-points, 800-point k-mesh for the density of states): 19 s on 16 vCPUs (Intel Xeon)."]}}